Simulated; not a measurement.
{"formula": "La3Ni6Rh2Pt", "space_group": "R-3m", "property": "a calculation that gave no result", "of": {"calculation": "magnetocrystalline anisotropy", "settings": {"functional": "r2SCAN", "self-consistent": false}}, "method": {"name": "magnetocrystalline anisotropy, for the crystal as relaxed in r²SCAN", "program": "dft"}, "notes": ["The remaining notes are on the crystal's structure and ground state.", "The magnetic orders were compared without spin–orbit coupling, which is strong on Rh, and can change which is lowest."], "caution": "The crystal's structure or ground state is in some doubt; see the notes after the results.", "structure": {"cell": {"a": 5.102, "c": 26.032}, "sites": [["La", "3a", 0, 0, 0], ["La", "6c", 0, 0, 0.1356], ["Ni", "18h", 0.1665, 0.8335, 0.2524], ["Rh", "6c", 0, 0, 0.3311], ["Pt", "3b", 0, 0, 0.5]], "relaxed_in": "r²SCAN", "starting_structure": "a calculated one from the Open Quantum Materials Database"}, "ground_state": {"method": "r²SCAN", "program": "dft", "energy_above_hull_meV_per_atom": 91, "magnetic_order": "ferromagnetic", "kind_of_order_is_decided_in_this_method": false}, "notes_on_the_results": {"notes": ["The anisotropy is not settled, since the finest k-mesh gives K = −0.06 MJ/m³, but only to within about 0.61. Spin–orbit coupling is added to the collinear state by second variation. In r²SCAN the spin moments within atomic spheres are La2 −0.07, Ni 0.35, Rh 0.45 μB. The net spin moment gives μ₀M = 0.14 T. The magnetic atoms are taken to be those of Ni and Rh. The finest k-mesh has 6,912 points, with 114 empty bands and a smearing of 0.1 eV.", "The remaining notes are on the crystal's structure and ground state.", "The magnetic order is undecided, since the lowest states are too close to rank with confidence. DFT often gives a metal weak moments that the real one lacks, so this one's may not be real."]}, "run_times": {"this_calculation": ["r²SCAN single point with force-theorem magnetic anisotropy, 3 runs (12 atoms, 256 k-points, spin-polarised): from 51 s to 12 min (6,912-point k-mesh for the non-self-consistent bands) on 16 vCPUs (Intel Xeon), summing to 17 min.", "pymatgen, Ewald sums of magnetic dipoles: 1 s on 4 vCPUs (AMD EPYC).", "Together these used 4.6 vCPU-hours."]}}